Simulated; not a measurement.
{"title": "First ligand exchange, on amorphous SiO₂ with 4.1 OH per nm²: SiMe₃(NHSiMe₃) binds at O–H and loses NHSiMe₃ as SiMe₃(NH₂)", "sort": "first ligand exchange", "process": "Steps of this sort occur in a precursor's half-cycle of atomic layer deposition. These molecules and this surface are one of many combinations that were calculated for comparison, and need not be a working process.", "equation": "O–H* + SiMe₃(NHSiMe₃) → O–SiMe₃* + SiMe₃(NH₂)", "notation": "A star marks what is bound to the surface. Me is methyl, NHSiMe₃ is trimethylsilylamido and NH₂ is amido.", "surface": "amorphous SiO₂ with 4.1 OH per nm²", "molecules": ["SiMe₃(NHSiMe₃), hexamethyldisilazane (HMDS)", "SiMe₃(NH₂), aminotrimethylsilane"], "series": [{"series": "on several surfaces: SiMe₃(NHSiMe₃) binds at X–H and loses NHSiMe₃ as SiMe₃(NH₂)", "what_changes": "the surface", "here": "amorphous SiO₂ with 4.1 OH per nm²"}, {"series": "on amorphous SiO₂ with 4.1 OH per nm²: SiMe₃L binds at O–H and loses L as HL", "what_changes": "the ligand L", "here": "NHSiMe₃"}, {"series": "on amorphous SiO₂ with 4.1 OH per nm²: SiMe₃(NHSiMe₃) binds at O–H and loses L as HL", "what_changes": "which ligand L reacts", "here": "NHSiMe₃"}], "method": {"slab": "The slab was cut from a glass that the learned potential PET-MAD-S 1.6 quenched from the melt, and that r²SCAN+rVV10 relaxed to zero stress. Its lower part is held, and the cut bonds there are capped with H or OH. That potential chose which silanols to condense, and annealed the top, and r²SCAN+rVV10 then chose among several forms. This is one patch of 1.5 nm² of one glass, whose sites differ from each other and from other patches'. It has strained small rings, and hollows about 5 Å deep. For this record DFT relaxed all but the 34 held atoms of the slab's 101 (Si₂₉H₁₂O₆₀), in a periodic cell of 12.05 by 12.04 Å at 91° (1.45 nm²) that is 27.5 Å high.", "dft": "Plane-wave PAW DFT in our DFT code, with a cutoff of 540 eV (around which the plane waves fade out), the Γ point alone, Gaussian smearing of 0.01 eV and a dipole correction. Each gas is one molecule in a box, at the same cutoff. Structures were converged on r²SCAN+rVV10's own forces, to 0.03 eV/Å unless a doubt says otherwise, by our optimiser, in which a learned potential only chooses the next point. Each energy is then a single point with a search for lower electronic states, magnetic ones included. The values in HSE06-D3(BJ), rev-vdW-DF2, RPBE and ωB97M-V are such single points on r²SCAN+rVV10's structures, and not those methods' own minima or saddles. RPBE has no dispersion term, so can put a state that dispersion binds, as it does a large adsorbed molecule, far too high.", "search": "Paths were searched with the potential PET-MAD (PET-MAD-S 1.6, learned from r²SCAN without spin), with D3(BJ) added. From 7 choices of reacting atoms it relaxed 255 poses with the bonds half made, tried to climb from 33 of them to saddles, and drove the bonds from 20 other starts, and found 30 paths, repeats included. The choices were of these sorts: at an OH bonded to one Si, with that group's own hydrogen; at an OH bonded to one Si, whose proton is passed on by an OH bonded to one Si. A second learned potential made 181 further searches for saddles and relaxed 200 poses of the adsorbed gas. 4 of the lowest paths were then tried in DFT. The record gives one that runs downhill from the gas if there is one, and otherwise the lowest, preferring those without side reactions. Each saddle has a negative curvature in DFT, and was followed down on both sides. A lower path, or another reaction altogether, may exist. Any barrier between the gas and the path's start wasn't searched for in DFT.", "clusters": "A value “on a cluster” is the slab's in ωB97M-V, plus the named method's less ωB97M-V's on C6H27NO2Si4, which is cut from each structure around the reacting atoms, with H on its 6 cut bonds. A gas is its own cluster. Those runs are our DFT code's, all-electron and scalar-relativistic, with the functionals in x2c-TZVPPall with added diffuse functions, and with no counterpoise correction. CCSD(T) is on restricted Hartree–Fock orbitals, with a frozen core and frozen natural orbitals, in x2c-TZVPPall, and MP2 adds the step to x2c-QZVPPall with diffuse functions, without extrapolating. Whatever the cluster leaves out, such as most of a molecule's binding by dispersion, stays the hybrid's. As a test of the cut, the change from r²SCAN+rVV10 to ωB97M-V in the barrier differs by 0.01 eV between cluster and slab, or 1% of that value.", "zero_point_terms": "They are harmonic, from the vibrations of 13 atoms at and around the reacting bonds, with all the others held. Each is for r²SCAN+rVV10's own states, and needn't suit a method whose value is between others. None is given for a value whose free molecule isn't wholly among those atoms. ", "warnings": "The optimiser's points go through the program's interface for dynamics, which can warn of a trajectory's energy whenever the search jumps to an unrelated structure. A real change of electronic state at a given structure shows against its single point, and is then listed as a doubt."}, "known_errors": ["This sort of step missed our check against measurements. Against 4 measured apparent activation energies, of silanes with silica's OH and of water with Al–CH₃, with zero-point terms added, r²SCAN+rVV10 was off by 0.27 eV on average (31% of their mean size), and too low in 2. On the same structures the error was 0.26 eV (30%) in HSE06-D3(BJ), 0.28 eV (33%) in rev-vdW-DF2, 0.48 eV (56%) in RPBE. Of 5 differences over 0.3 eV between those cases, r²SCAN+rVV10 had the right sign in 3, and was off by 0.45 eV (55%) on average. One reference was measured in supercritical CO₂, and one is our slope through two measured rates. No barrier of a metal precursor, or on a nitride, was checked. As a rough test of energies, one molecule's ligand exchanges in r²SCAN+rVV10 released this share of a whole cycle's measured heat, which includes the film's condensation: 72% for Al₂O₃.", "In 97 random steps of this kind, searched with one potential, a second search with twice the tries found a path more than 0.1 eV lower, or one with no barrier, in 16, where barriers averaged 0.9 eV. Three slower ones hadn't ended, and neither search can find a mechanism that wasn't among its routes.", "On our structures, mostly of non-metals, VASP's single points repeated 133 of r²SCAN+rVV10's barriers to 0.008 eV on average (1% of their mean size), and 159 reaction energies to 0.012 eV (1%). A finer k-mesh moved such values by under 0.01 eV on average (under 1%), and by 0.17 eV at most.", "Energies are electronic ones, extrapolated to no smearing, with no zero-point, thermal or entropy terms and no spin–orbit coupling. They hold for this slab and coverage, and the slab's size wasn't varied for this case."], "reacting_bonds": {"site_and_mechanism": "at an OH bonded to one Si, whose proton is passed on by an OH bonded to one Si", "bonds_to_form": ["H97–N119", "Si102–O98", "H99–O96"], "bonds_to_break": ["O96–H97", "O98–H99"], "bonds_free_to_break_or_stay": ["Si102–N119"]}, "outcome": "Two saddles were found on the path. The path's largest rise is from the path's end to the products apart.", "values": [{"quantity": "barrier", "definition": "The energy of saddle 2 less that of intermediate 1. It's the path's largest rise from a minimum to a later saddle.", "eV": {"r²SCAN+rVV10": 0.6, "CCSD(T) on a cluster": 0.53, "HSE06-D3(BJ)": 0.65, "rev-vdW-DF2": 0.64, "RPBE": 0.77, "ωB97M-V": 0.51}, "agreement": "The slab's 4 methods with dispersion span 0.14 eV, or 23% of r²SCAN+rVV10's value.", "zero_point_term_to_add_eV": {"r²SCAN+rVV10": 0.03}}, {"quantity": "saddle's energy from the gas", "definition": "The energy of saddle 2 less that of the reactants apart. It's negative where the saddle lies below the gas's level.", "eV": {"r²SCAN+rVV10": -0.6, "CCSD(T) on a cluster": -0.54, "HSE06-D3(BJ)": -0.68, "rev-vdW-DF2": -0.57, "RPBE": 0.91, "ωB97M-V": -0.63}, "agreement": "The slab's 4 methods with dispersion agree on the sign, and span 0.11 eV, or 18% of r²SCAN+rVV10's value. RPBE, without dispersion, has the opposite sign to r²SCAN+rVV10."}, {"quantity": "reverse barrier", "definition": "The energy of saddle 2 less that of the path's end. It's the largest such rise on the way back from the path's end.", "eV": {"r²SCAN+rVV10": 0.87, "CCSD(T) on a cluster": 0.95, "HSE06-D3(BJ)": 0.87, "rev-vdW-DF2": 0.77, "RPBE": 0.87, "ωB97M-V": 0.9}, "agreement": "The slab's 4 methods with dispersion span 0.13 eV, or 15% of r²SCAN+rVV10's value.", "zero_point_term_to_add_eV": {"r²SCAN+rVV10": 0.0}}, {"quantity": "largest rise", "definition": "Each method's own largest rise from one state to a later one, between the reactants and the products, among the states that it calculated. In r²SCAN+rVV10 it's from the path's end to the products apart.", "eV": {"r²SCAN+rVV10": 0.66, "CCSD(T) on a cluster": 0.69, "HSE06-D3(BJ)": 0.74, "rev-vdW-DF2": 0.64, "RPBE": 0.91, "ωB97M-V": 0.72}, "agreement": "The slab's 4 methods with dispersion span 0.10 eV, or 15% of r²SCAN+rVV10's value."}, {"quantity": "adsorption energy", "definition": "The energy of the adsorbed complex less that of the reactants apart. It's negative where the gas binds, before it reacts. Only places near the reacting sites were searched.", "eV": {"r²SCAN+rVV10": -1.11, "CCSD(T) on a cluster": -1.05, "HSE06-D3(BJ)": -1.25, "rev-vdW-DF2": -1.06, "RPBE": 0.27, "ωB97M-V": -1.08}, "agreement": "The slab's 4 methods with dispersion agree on the sign, and span 0.19 eV, or 17% of r²SCAN+rVV10's value. RPBE, without dispersion, has the opposite sign to r²SCAN+rVV10."}, {"quantity": "reaction energy", "definition": "The energy of the products apart less that of the reactants apart. It's negative where the step releases energy. The surface after was relaxed from this path's end, and may not be in its lowest form.", "eV": {"r²SCAN+rVV10": -0.81, "CCSD(T) on a cluster": -0.8, "HSE06-D3(BJ)": -0.8, "rev-vdW-DF2": -0.76, "RPBE": -0.63, "ωB97M-V": -0.81}, "agreement": "The slab's 4 methods with dispersion agree on the sign, and span 0.05 eV, or 6% of r²SCAN+rVV10's value. RPBE, without dispersion, has the same sign as r²SCAN+rVV10."}, {"quantity": "reaction energy to the lowest product found", "definition": "The same equation's energy, to the lowest product of a separate search over sites and conformers, which a learned potential proposed and DFT relaxed. No path to that product was calculated. This case's series take this value. Its route or site, before it relaxed: at an OH bonded to one Si, with that group's own hydrogen. In it O92 is bonded to Si71 and Si102; Si102 is bonded to O92, C107, C103 and C111. It's the lower of the two in r²SCAN+rVV10, but in RPBE the product of the plain reaction energy lies lower.", "eV": {"r²SCAN+rVV10": -0.88, "HSE06-D3(BJ)": -0.9, "rev-vdW-DF2": -0.81, "RPBE": -0.45, "ωB97M-V": -0.87}, "agreement": "The slab's 4 methods with dispersion agree on the sign, and span 0.09 eV, or 10% of r²SCAN+rVV10's value. RPBE, without dispersion, has the same sign as r²SCAN+rVV10."}, {"quantity": "reaction energy before anything leaves", "definition": "The energy of the path's end less that of the reactants apart.", "eV": {"r²SCAN+rVV10": -1.47, "CCSD(T) on a cluster": -1.49, "HSE06-D3(BJ)": -1.55, "rev-vdW-DF2": -1.34, "RPBE": 0.04, "ωB97M-V": -1.53}, "agreement": "The slab's 4 methods with dispersion agree on the sign, and span 0.21 eV, or 14% of r²SCAN+rVV10's value. RPBE, without dispersion, has the opposite sign to r²SCAN+rVV10."}, {"quantity": "desorption energy of what leaves", "definition": "The energy of the products apart less that of the path's end. It includes the surface's relaxation afterwards, and no barrier to it was searched for.", "eV": {"r²SCAN+rVV10": 0.66, "CCSD(T) on a cluster": 0.69, "HSE06-D3(BJ)": 0.74, "rev-vdW-DF2": 0.58, "RPBE": -0.67, "ωB97M-V": 0.72}, "agreement": "The slab's 4 methods with dispersion agree on the sign, and span 0.16 eV, or 24% of r²SCAN+rVV10's value. RPBE, without dispersion, has the opposite sign to r²SCAN+rVV10."}], "notes": ["Where two minima follow each other on the path, the saddle between them wasn't located. They can differ in conformation or in bonding.", "No rate is given, since the barrier or the vibrations that were calculated don't support one."], "states": {"about": "All of these are r²SCAN+rVV10's, unless a key names another method. An atom's number is its place in the cell, and a bonded neighbour is any atom within about 1.3 times the sum of the covalent radii, which at a saddle can be a mere contact. Energies count from the surface before the step, with any arriving gas far away. An imaginary wavenumber is from DFT's curvature along a direction that the optimiser's model gave, so its size is a lower limit. Stiff vibrations are the harmonic ones above 1300 cm⁻¹, of the atoms around the reacting bonds alone. A slab's gap and edges are those of the whole thin slab at its k-points, surface states and underside included, so they aren't the material's own. Where a molecule has no bound empty level, its LUMO is a state of its box. The dipole is the whole cell's, and is positive where its positive end is on top.", "in_order": [{"state": "the surface before the step", "is": "a minimum", "lengths_Å": {"H99–O96": 1.69, "O96–H97": 0.97, "O98–H99": 0.98}, "stiff_vibrations_per_cm": [3475, 3637], "bonded_neighbours_Å": {"O96": "H97 0.97, Si72 1.63", "H97": "O96 0.97", "O98": "H99 0.98, Si74 1.59", "H99": "O98 0.98"}, "bader_charges_e": {"O96": -1.46, "H97": 0.64, "O98": -1.49, "H99": 0.66}, "gap_eV": {"r²SCAN+rVV10": 6.22, "HSE06-D3(BJ)": 7.34}, "band_edges_from_the_vacuum_eV": {"r²SCAN+rVV10": {"highest_filled": -8.15, "lowest_empty": -1.93}, "HSE06-D3(BJ)": {"highest_filled": -9.09, "lowest_empty": -1.75}}, "dipole_e_Å": -0.49}, {"state": "the arriving gas", "is": "a molecule of Si₂C₆H₁₉N", "lengths_Å": {"Si102–N119": 1.73}, "stiff_vibrations_per_cm": [3569], "bonded_neighbours_Å": {"Si102": "N119 1.73, C107 1.87, C111 1.87, C103 1.87", "N119": "H129 1.01, Si102 1.73, Si116 1.73"}, "bader_charges_e": {"Si102": 3.02, "N119": -1.99}, "homo_lumo_gap_eV": {"r²SCAN+rVV10": 5.46, "HSE06-D3(BJ)": 5.78}}, {"state": "the adsorbed complex", "is": "a minimum off the path, the lowest that was found with the gas whole, which may lie at another site", "energy_eV": -1.11, "lengths_Å": {"Si102–N119": 1.77, "N119–H99": 1.56, "Si102–H99": 2.65}, "stiff_vibrations_per_cm": [2106, 3175, 3391], "bonded_neighbours_Å": {"H99": "O98 1.06", "Si102": "N119 1.77, C103 1.86, C107 1.86, C111 1.87", "N119": "H129 1.02, Si102 1.77, Si116 1.78"}, "bader_charges_e": {"H99": 0.63, "Si102": 3.01, "N119": -1.93, "sum over the atoms from the gas": 0.13}, "gap_eV": {"r²SCAN+rVV10": 5.02, "HSE06-D3(BJ)": 5.87}, "dipole_e_Å": -0.24}, {"state": "the path's start", "is": "a minimum", "energy_eV": -0.96, "lengths_Å": {"H97–N119": 1.61, "Si102–O98": 4.53, "H99–O96": 1.62, "O96–H97": 1.04, "O98–H99": 0.99, "Si102–N119": 1.76}}, {"state": "saddle 1", "is": "a saddle", "energy_eV": -0.91, "lengths_Å": {"H97–N119": 1.31, "Si102–O98": 4.44, "H99–O96": 1.56, "O96–H97": 1.21, "O98–H99": 1.0, "Si102–N119": 1.79}, "angles_deg": {"O96–H97–N119": 170, "Si102–N119–H97": 109, "H99–O98–Si102": 58, "N119–Si102–O98": 51, "H97–O96–H99": 89, "O98–H99–O96": 172}, "imaginary_wavenumber_per_cm": 693, "stiff_vibrations_per_cm": [1362, 1622, 3050, 3321], "bonded_neighbours_Å": {"O96": "H97 1.21, Si72 1.60", "H97": "O96 1.21, N119 1.31", "O98": "H99 1.00, Si74 1.59", "H99": "O98 1.00", "Si102": "N119 1.79, C103 1.86, C107 1.86, C111 1.86", "N119": "H129 1.03, H97 1.31, Si102 1.79, Si116 1.80"}, "bader_charges_e": {"O96": -1.52, "H97": 0.57, "O98": -1.52, "H99": 0.67, "Si102": 3.0, "N119": -1.9}, "gap_eV": {"r²SCAN+rVV10": 5.39, "HSE06-D3(BJ)": 6.25}, "dipole_e_Å": 0.02}, {"state": "intermediate 1", "is": "a minimum", "energy_eV": -1.2, "lengths_Å": {"H97–N119": 1.08, "Si102–O98": 3.63, "H99–O96": 1.07, "O96–H97": 2.74, "O98–H99": 1.37, "Si102–N119": 1.82}, "stiff_vibrations_per_cm": [1346, 1629, 1902, 2524, 3250], "bonded_neighbours_Å": {"O96": "H99 1.07, Si72 1.59", "H97": "N119 1.08", "O98": "Si74 1.58", "H99": "O96 1.07", "Si102": "N119 1.82, C107 1.85, C103 1.86, C111 1.86", "N119": "H129 1.03, H97 1.08, Si102 1.82, Si116 1.84"}, "bader_charges_e": {"O96": -1.55, "H97": 0.53, "O98": -1.55, "H99": 0.67, "Si102": 2.99, "N119": -1.81}, "gap_eV": {"r²SCAN+rVV10": 5.72, "HSE06-D3(BJ)": 6.77}, "dipole_e_Å": 0.21}, {"state": "saddle 2", "is": "a saddle", "energy_eV": -0.6, "lengths_Å": {"H97–N119": 1.02, "Si102–O98": 2.09, "H99–O96": 1.03, "O96–H97": 2.35, "O98–H99": 1.47, "Si102–N119": 1.93}, "angles_deg": {"O96–H97–N119": 147, "Si102–N119–H97": 107, "H99–O98–Si102": 108, "N119–Si102–O98": 77, "H97–O96–H99": 59, "O98–H99–O96": 173}, "imaginary_wavenumber_per_cm": 40, "stiff_vibrations_per_cm": [1586, 2545, 3419, 3492], "bonded_neighbours_Å": {"O96": "H99 1.03, Si72 1.60", "H97": "N119 1.02", "O98": "Si74 1.58, Si102 2.09", "H99": "O96 1.03", "Si102": "C107 1.87, C103 1.88, C111 1.92, N119 1.93, O98 2.09", "N119": "H129 1.02, H97 1.02, Si116 1.86, Si102 1.93"}, "bader_charges_e": {"O96": -1.54, "H97": 0.43, "O98": -1.6, "H99": 0.67, "Si102": 3.0, "N119": -1.62}, "gap_eV": {"r²SCAN+rVV10": 4.94, "HSE06-D3(BJ)": 5.78}, "dipole_e_Å": -0.21}, {"state": "intermediate 2", "is": "a minimum", "energy_eV": -0.6, "lengths_Å": {"H97–N119": 1.02, "Si102–O98": 1.97, "H99–O96": 1.01, "O96–H97": 2.44, "O98–H99": 1.51, "Si102–N119": 1.97}}, {"state": "the path's end", "is": "a minimum", "energy_eV": -1.47, "lengths_Å": {"H97–N119": 1.02, "Si102–O98": 1.67, "H99–O96": 1.0, "O96–H97": 2.81, "O98–H99": 2.38, "Si102–N119": 3.73}, "stiff_vibrations_per_cm": [1576, 3115, 3467, 3568], "bonded_neighbours_Å": {"O96": "H99 1.00, Si72 1.61", "H97": "N119 1.02", "O98": "Si74 1.59, Si102 1.67", "H99": "O96 1.00", "Si102": "O98 1.67, C107 1.86, C111 1.86, C103 1.86", "N119": "H129 1.01, H97 1.02, Si116 1.77"}, "bader_charges_e": {"O96": -1.5, "H97": 0.4, "O98": -1.68, "H99": 0.64, "Si102": 3.05, "N119": -1.52}, "gap_eV": {"r²SCAN+rVV10": 4.88, "HSE06-D3(BJ)": 5.77}, "dipole_e_Å": -0.08}, {"state": "the surface after the step", "is": "a minimum", "lengths_Å": {"Si102–O98": 1.69, "H99–O96": 0.97, "O98–H99": 1.71}, "stiff_vibrations_per_cm": [3501], "bonded_neighbours_Å": {"O96": "H99 0.97, Si72 1.61", "O98": "Si74 1.61, Si102 1.69", "H99": "O96 0.97", "Si102": "O98 1.69, C111 1.85, C107 1.85, C103 1.86"}, "bader_charges_e": {"O96": -1.5, "O98": -1.67, "H99": 0.66, "Si102": 3.04}, "gap_eV": {"r²SCAN+rVV10": 5.96, "HSE06-D3(BJ)": 6.84}, "band_edges_from_the_vacuum_eV": {"r²SCAN+rVV10": {"highest_filled": -7.53, "lowest_empty": -1.56}, "HSE06-D3(BJ)": {"highest_filled": -8.2, "lowest_empty": -1.36}}, "dipole_e_Å": -0.21}, {"state": "the leaving gas", "is": "a molecule of SiC₃H₁₁N", "lengths_Å": {"H97–N119": 1.01}, "stiff_vibrations_per_cm": [1584, 3561, 3645], "bonded_neighbours_Å": {"H97": "N119 1.01", "N119": "H97 1.01, H129 1.01, Si116 1.73"}, "bader_charges_e": {"H97": 0.37, "N119": -1.55}, "homo_lumo_gap_eV": {"r²SCAN+rVV10": 5.63, "HSE06-D3(BJ)": 6.01}}]}, "structures": {"about": "Positions in Å of the reacting groups and the atoms that hold them, with the vacuum along +z. The slab is periodic in its plane, so two bonded atoms may be printed a cell apart. The minima and saddles are r²SCAN+rVV10's.", "the path's start": "Si72 8.18 6.57 14.74; Si74 7.49 1.85 14.84; O96 8.03 5.34 15.78; H97 7.21 5.47 16.41; O98 7.67 2.79 16.11; H99 7.86 3.74 15.92; Si102 6.35 6.10 18.92; C103 5.81 4.62 19.91; H104 6.18 3.68 19.48; H105 6.21 4.69 20.92; H106 4.73 4.54 19.99; C107 8.21 6.26 18.97; H108 8.56 7.05 18.31; H109 8.70 5.33 18.67; H110 8.56 6.49 19.98; C111 5.57 7.66 19.58; H112 4.48 7.60 19.55; H113 5.88 8.53 18.99; H114 5.87 7.84 20.61; C115 2.93 6.04 17.03; Si116 4.46 5.10 16.53; C117 4.69 5.17 14.68; C118 4.34 3.33 17.10; N119 5.89 5.89 17.23; H120 2.78 6.02 18.12; H121 2.03 5.62 16.57; H122 2.99 7.09 16.73; H123 3.83 4.72 14.18; H124 4.76 6.21 14.33; H125 5.58 4.64 14.36; H126 3.64 2.80 16.44; H127 3.97 3.23 18.12; H128 5.30 2.81 17.03; H129 5.97 6.80 16.77", "saddle 1": "Si72 8.19 6.53 14.74; Si74 7.48 1.86 14.84; O96 8.06 5.31 15.78; H97 7.09 5.48 16.48; O98 7.65 2.81 16.10; H99 7.86 3.77 15.91; Si102 6.46 6.09 18.86; C103 5.91 4.63 19.86; H104 6.29 3.69 19.44; H105 6.30 4.72 20.88; H106 4.83 4.56 19.93; C107 8.31 6.27 18.91; H108 8.66 7.06 18.25; H109 8.80 5.34 18.60; H110 8.65 6.50 19.92; C111 5.64 7.66 19.44; H112 4.55 7.59 19.40; H113 5.94 8.51 18.82; H114 5.93 7.89 20.47; C115 3.07 6.08 17.03; Si116 4.54 5.07 16.48; C117 4.73 5.14 14.64; C118 4.40 3.32 17.09; N119 6.02 5.85 17.14; H120 2.94 6.07 18.11; H121 2.15 5.70 16.59; H122 3.17 7.13 16.72; H123 3.86 4.68 14.15; H124 4.80 6.17 14.28; H125 5.61 4.60 14.30; H126 3.71 2.78 16.43; H127 4.01 3.25 18.10; H128 5.36 2.80 17.05; H129 6.04 6.79 16.71", "saddle 2": "Si72 8.29 6.34 14.71; Si74 7.37 1.92 14.88; O96 8.53 5.01 15.56; H97 6.41 5.11 16.57; O98 7.23 2.94 16.08; H99 7.97 4.16 15.70; Si102 6.56 3.18 18.05; C103 6.20 1.34 18.01; H104 7.07 0.78 17.66; H105 5.95 1.00 19.02; H106 5.37 1.08 17.36; C107 8.30 3.68 18.53; H108 8.46 4.75 18.38; H109 9.06 3.15 17.94; H110 8.46 3.46 19.59; C111 5.57 3.64 19.63; H112 4.49 3.49 19.50; H113 5.72 4.68 19.95; H114 5.88 3.00 20.46; C115 2.98 5.65 16.81; Si116 4.20 4.48 16.03; C117 4.74 5.02 14.35; C118 3.56 2.74 16.06; N119 5.70 4.63 17.12; H120 2.81 5.41 17.87; H121 2.01 5.58 16.31; H122 3.32 6.69 16.75; H123 3.94 4.84 13.63; H124 4.97 6.09 14.34; H125 5.62 4.48 14.01; H126 2.63 2.73 15.47; H127 3.31 2.40 17.06; H128 4.24 2.03 15.60; H129 5.45 5.29 17.86", "the path's end": "Si72 8.21 6.47 14.72; Si74 7.46 1.78 14.90; O96 8.30 5.15 15.64; H97 6.11 6.28 16.98; O98 7.46 2.57 16.28; H99 7.47 4.94 16.15; Si102 7.79 2.20 17.87; C103 8.59 0.52 17.99; H104 9.58 0.49 17.53; H105 8.70 0.25 19.04; H106 7.98 -0.25 17.51; C107 8.93 3.52 18.52; H108 8.50 4.52 18.41; H109 9.88 3.52 17.98; H110 9.16 3.36 19.57; C111 6.20 2.14 18.84; H112 5.53 1.38 18.43; H113 5.66 3.08 18.86; H114 6.43 1.86 19.88; C115 3.01 6.05 16.75; Si116 4.39 4.94 16.15; C117 4.76 5.22 14.35; C118 3.89 3.16 16.44; N119 5.89 5.29 17.02; H120 2.88 5.96 17.83; H121 2.06 5.80 16.28; H122 3.23 7.10 16.53; H123 3.92 4.91 13.72; H124 4.94 6.28 14.15; H125 5.63 4.66 14.03; H126 3.03 2.95 15.80; H127 3.58 2.98 17.47; H128 4.67 2.45 16.18; H129 5.89 5.02 17.99"}, "run_times": ["search for the step's paths with the learned potential PET-MAD and D3(BJ) (129 atoms): 7,162 s on 16 vCPUs (Intel Xeon).", "first guesses at the step's saddles with the learned potential PET-MAD and D3(BJ) (129 atoms): 492 s on 16 vCPUs (AMD EPYC).", "searches for saddles and their ends with a learned potential, and not DFT, 3 runs (129 atoms): 37 to 309 s each on one shared H100.", "turning groups about their bonds, with no energies: 2 s on 4 vCPUs (Intel Xeon).", "relaxations with a learned potential, and not DFT, 2 runs (113 to 129 atoms): 41 to 44 s each on one shared H100.", "checks of the proposed structures with the learned potential PET-MAD and D3(BJ), 2 runs (129 atoms): 90 to 246 s each on 8 vCPUs (AMD EPYC, Intel Xeon).", "r²SCAN+rVV10 relaxation in our DFT code, with the learned potential PET-MAD choosing the steps, 10 runs (101 to 129 atoms): 30 to 85 s each on 16 vCPUs (AMD EPYC).", "r²SCAN+rVV10 single point in our DFT code, with a search for lower electronic states, 16 runs (101 to 129 atoms): 40 to 80 s each on 16 vCPUs (AMD EPYC, Intel Xeon).", "r²SCAN+rVV10 relaxation of a molecule in our DFT code, with the learned potential PET-MAD choosing the steps, 3 runs (16 to 28 atoms): 29 to 56 s each on 8 vCPUs (AMD EPYC, Intel Xeon).", "r²SCAN+rVV10 single point of a molecule in our DFT code, with a search for lower electronic states, 3 runs (16 to 28 atoms): 31 to 42 s each on 8 vCPUs (AMD EPYC).", "r²SCAN+rVV10 search for saddles and their ends in our DFT code, with the learned potential PET-MAD choosing the steps, 2 runs (129 atoms): 208 to 1,836 s each on 16 vCPUs (AMD EPYC).", "search for the lowest product with the learned potential PET-MAD and D3(BJ) (129 atoms): 490 s on 16 vCPUs (Intel Xeon).", "rev-vdW-DF2 single point in our DFT code, with a search for lower electronic states, 2 runs (101 to 113 atoms): 30 to 32 s each on 16 vCPUs (AMD EPYC).", "RPBE single point in our DFT code, with a search for lower electronic states, 2 runs (101 to 113 atoms): 18 to 19 s each on 16 vCPUs (AMD EPYC).", "HSE06-D3(BJ) single point in our DFT code, with a search for lower electronic states, 2 runs (101 to 113 atoms): 15 to 20 s each on one H200.", "ωB97M-V single point in our DFT code, with a search for lower electronic states, 2 runs (101 to 113 atoms): 25 to 30 s each on one H200.", "rev-vdW-DF2 single point of a molecule in our DFT code, with a search for lower electronic states, 2 runs (16 to 28 atoms): 26 to 39 s each on 8 vCPUs (AMD EPYC).", "RPBE single point of a molecule in our DFT code, with a search for lower electronic states, 2 runs (16 to 28 atoms): 19 to 21 s each on 8 vCPUs (AMD EPYC).", "HSE06-D3(BJ) single point of a molecule in our DFT code, with a search for lower electronic states (28 atoms): 19 s on one H200.", "ωB97M-V single point of a molecule in our DFT code, with a search for lower electronic states (28 atoms): 16 s on one H200.", "HSE06-D3(BJ) single point of a molecule in our DFT code, with a search for lower electronic states (16 atoms): 30 s on 8 vCPUs (AMD EPYC).", "ωB97M-V single point of a molecule in our DFT code, with a search for lower electronic states (16 atoms): 68 s on 8 vCPUs (AMD EPYC).", "rev-vdW-DF2 single points on 6 structures in our DFT code, with a search for lower electronic states (129 atoms): 299 s on 16 vCPUs (AMD EPYC).", "RPBE single points on 6 structures in our DFT code, with a search for lower electronic states (129 atoms): 240 s on 16 vCPUs (Intel Xeon).", "HSE06-D3(BJ) single points on 6 structures in our DFT code, with a search for lower electronic states (129 atoms): 98 s on one H200.", "ωB97M-V single points on 6 structures in our DFT code, with a search for lower electronic states (129 atoms): 145 s on one H200.", "r²SCAN+rVV10 force constants by finite differences in our DFT code, 7 runs (101 to 129 atoms): 220 to 897 s each on 16 vCPUs (AMD EPYC, Intel Xeon).", "r²SCAN+rVV10 force constants by finite differences in our DFT code, 2 runs (16 to 28 atoms): 89 to 462 s each on 8 vCPUs (AMD EPYC).", "single points of a molecule or a capped cluster in HSE06-D3(BJ), ωB97M-V, r²SCAN+rVV10, in a triple-zeta basis, in our DFT code, 9 runs (12 to 40 atoms): 5 to 73 s each on 8 vCPUs (AMD EPYC).", "CCSD(T) of a molecule or a capped cluster in a triple-zeta basis, with MP2 in a quadruple-zeta one, in our DFT code, 2 runs (12 to 16 atoms): 27 to 39 s each on 8 vCPUs (AMD EPYC).", "CCSD(T) of a molecule or a capped cluster in a triple-zeta basis, with MP2 in a quadruple-zeta one, in our DFT code, 2 runs (24 to 28 atoms): 140 to 184 s each on 16 vCPUs (AMD EPYC).", "CCSD(T) of a molecule or a capped cluster in a triple-zeta basis, with MP2 in a quadruple-zeta one, in our DFT code, 5 runs (40 atoms): 368 to 468 s each on 32 vCPUs (AMD EPYC)."]}